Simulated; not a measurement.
{"formula": "MgV2Rh3Sb3", "space_group": "Cc", "property": "orbital make-up of the electronic states", "method": {"name": "r²SCAN, with Löwdin's projections of the states", "program": "our DFT code", "known_error": "In our tests on 61 crystals, our DFT code and VASP agreed within 0.05 eV on a centre and 1 point on a share nine times in ten, but another choice of orbitals often changes a share by 10 to 60% of itself, and typically moves a centre by 0.1 eV, or by 0.3 for an early metal's d and 0.7 for a metal's p."}, "notes": ["Our DFT code projects the states on free atoms' orbitals, made orthogonal by Löwdin's method, and our own script averages over energy, so counts and shares are approximate.", "A shell's centre is the mean energy of the middle 80% of its filled states, over all its element's atoms, and its marks are the means around their 10% and 90% points. Its count includes its share of the bonds, so a formally empty shell has one too.", "Energies are from the valence-band top, and states are counted down to −12 eV, or −17 for V 3d, Sb 5s and Sb 5p. A shell may have gaps between its marks, so its centre is a mean and needn't be a level. Weight in a distant band can pull a mark far out, and the centre too.", "The shares of the highest filled and the lowest empty state are means over any states that are degenerate with them. Those within 0.3 eV can differ, since a flatter band nearby can outweigh that state.", "The rest of the states lies in shells that aren't named, such as most elements' outer s, or in no orbital, as between the atoms. Most metals' empty p shells aren't projected on, so their neighbours' counts and shares take in part of that weight.", "These states are calculated without spin–orbit coupling, which would split Sb 5p."], "caution": "The crystal's structure or ground state is in some doubt; see the notes after the results.", "values": {"filled_shells": {"V 3d": {"electrons_per_atom": 3.8, "centre_eV": -1.61, "lower_mark_eV": -4.2, "upper_mark_eV": -0.3}, "Rh 4d": {"electrons_per_atom": 8.5, "centre_eV": -3.02, "lower_mark_eV": -4.7, "upper_mark_eV": -1.4}, "Sb 5s": {"electrons_per_atom": 1.6, "centre_eV": -10.01, "lower_mark_eV": -10.8, "upper_mark_eV": -5.9}, "Sb 5p": {"electrons_per_atom": 3.7, "centre_eV": -3.49, "lower_mark_eV": -5.4, "upper_mark_eV": -0.7}}, "shares_within_0.3_eV_of_the_valence_band_top_percent": {"V 3d": 50, "Rh 4d": 22, "Sb 5p": 21, "Sb 5s": 1, "the rest": 8}, "shares_within_0.3_eV_of_the_conduction_band_bottom_percent": {"V 3d": 85, "Rh 4d": 8, "Sb 5p": 3, "Sb 5s": 1, "the rest": 3}, "shares_of_the_highest_filled_state_percent": {"V 3d": 44, "Rh 4d": 27, "Sb 5p": 19, "Sb 5s": 1, "the rest": 9}, "shares_of_the_lowest_empty_state_percent": {"V 3d": 92, "Rh 4d": 3, "Sb 5s": 2, "Sb 5p": 1, "the rest": 2}}, "structure": {"cell": {"a": 7.439, "b": 12.838, "c": 7.46, "beta": 109.75}, "sites": [["Mg", "4a", 0, 0.0848, 0], ["V", "4a", 0.0016, 0.2507, 0.5075], ["V", "4a", 0.0066, 0.4163, 0.0076], ["Rh", "4a", 0.3617, 0.4041, 0.1123], ["Rh", "4a", 0.3724, 0.2395, 0.64], ["Rh", "4a", 0.3972, 0.0838, 0.1394], ["Sb", "4a", 0.2462, 0.0777, 0.7602], ["Sb", "4a", 0.2499, 0.2453, 0.2625], ["Sb", "4a", 0.2622, 0.4187, 0.7458]], "relaxed_in": "r²SCAN", "starting_structure": "a calculated one from the Open Quantum Materials Database"}, "ground_state": {"method": "r²SCAN", "program": "our DFT code", "energy_above_hull_meV_per_atom": 0, "magnetic_order": "none"}, "notes_on_the_results": {"notes": ["The remaining notes are on the crystal's structure and ground state.", "Without spin–orbit coupling, a narrow gap in r²SCAN of a compound of Sb, Te, Hg or Tl can be too wide as well as too narrow."]}, "run_times": {"this_property": ["Our DFT code, r²SCAN single point with density of states (18 atoms, 100 k-points, 648-point k-mesh for the density of states): 3.2 min on 16 vCPUs (Intel Xeon)."]}}